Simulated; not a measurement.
{"material": "amorphous Hf₆₀Al₄₀ oxynitride with 41% N", "family": "amorphous high-κ oxides", "design": {"base": "Al", "second": "Hf", "second_percent": 60, "third": null, "third_percent": 0, "fourth": null, "fourth_percent": 0, "nitrogen": 41}, "nominal_atomic_percent": {"Al": 16.04, "Hf": 24.06, "N": 24.56, "O": 35.34}, "method": "One cell of this glass, which learned potentials quenched from the melt and DFT then relaxed. One cell's values scatter about the glass's. Springs kept the hot anions from pairing. So fast a quench leaves more disorder than a real glass has, and the composition may really crystallise or unmix. VASP then calculated the cells in r²SCAN+rVV10 at one k-point, without spin. A cell counts as relaxed if no force is over 0.15 eV/Å. A learned potential proposes how the ions follow a strain or a field, and directions in which it slides are pinned. That can leave one cell's modulus a fifth too high. The moduli are Voigt's averages, an upper bound. Neighbours are counted within 1.32 times the cation's usual distance to its three nearest anions, and their means are over the cations. The mean bond length averages each kind of bond's median. The formation energy is from the elements' crystals and molecules, whose runs had their own cutoff and k-meshes, with no correction. The electrons' responses are plain r²SCAN's. The spectrum is of independent electrons on a finer mesh, with the empty bands raised by HSE06's shift. Tauc's line is fitted where α is 30,000 to 200,000 per cm, and no gap is given where it ends well below the cells' lowest transitions. The index is at 633 nm, from ε∞ in a finite field, with that spectrum's dispersion.", "check_against_measurements": {"summary": "Against measurements on dense films and bulk glasses of oxides and oxynitrides, this method's mean error, and its root-mean-square error in a change, were: density 1% low and 5% (45 cases); Young's modulus 18% low and 21% (29 cases); index 1% high and 3% (34 cases); dielectric constant κ 3% low and 37% (76 cases); Tauc gap 13% low and 23% (31 cases, and 1 with no value). Over amorphous materials of all sorts, they were 1% high and 2% for 50 bond lengths, and 1% high and 13% for 53 coordination numbers. No formation energy or thermal conductivity was compared.", "properties": {"density": {"bar": "met", "least_change_taken_as_resolved": "12%"}, "Young's modulus": {"bar": "missed, with an error in a change of 21% (23% among films), against a bar of 11% and 64% for predicting no change", "least_change_taken_as_resolved": "26%"}, "refractive index": {"bar": "missed, with an error in a change of 4.1% among films, against a bar of 3.5% and 19% for predicting no change", "least_change_taken_as_resolved": "7%"}, "dielectric constant κ": {"bar": "missed, with an error in a change of 37% (45% among films), against a bar of 15% and 90% for predicting no change", "least_change_taken_as_resolved": "57%"}, "Tauc gap": {"bar": "missed, with an error in a change of 23%, against a bar of 9% and 39% for predicting no change", "least_change_taken_as_resolved": "26%"}, "mean bond length": {"bar": "missed, with an error in a change of 2.7% among films, against a bar of 2% and 22% for predicting no change", "least_change_taken_as_resolved": "4%"}, "mean coordination number": {"bar": "missed, with an error in a change of 13% (15% among films), against a bar of 10% and 69% for predicting no change", "least_change_taken_as_resolved": "17%"}}}, "atoms_in_the_cell": {"Al": 17, "Hf": 24, "N": 25, "O": 36}, "density_g_per_cm3": 7.57, "youngs_modulus_gpa": 150.588, "mean_coordination": 5.098, "mean_bond_length_angstrom": 2.028, "formation_energy_ev_per_atom": -2.64, "static_dielectric_constant": 17.168, "refractive_index": 2.216, "tauc_gap_ev": 3.516, "bulk_modulus_gpa": 134.475, "shear_modulus_gpa": 57.329, "electronic_dielectric_constant": 4.683, "hse06_gap_between_levels_at_gamma_ev": 3.332, "failures": [], "structure_from_the_learned_potential": {"cubic_cell_side_angstrom": 10.79, "positions_angstrom": {"Al": [[2.443, 0.157, 8.408], [7.921, 5.906, 5.835], [10.651, 1.71, 7.921], [10.189, 7.471, 7.809], [7.732, 8.933, 6.602], [9.166, 10.235, 9.652], [6.075, 3.266, 6.565], [0.819, 3.931, 10.462], [4.202, 8.313, 8.68], [10.742, 9.807, 7.223], [7.183, 7.818, 9.089], [0.755, 9.273, 10.603], [1.41, 0.998, 5.36], [3.687, 2.093, 3.635], [1.872, 6.447, 9.457], [2.587, 10.345, 3.578], [10.319, 5.769, 4.452]], "Hf": [[1.914, 7.557, 5.039], [10.551, 4.55, 7.44], [4.743, 5.902, 7.154], [2.414, 4.126, 5.618], [5.396, 0.501, 8.579], [8.722, 5.185, 0.084], [7.349, 4.898, 2.959], [0.518, 6.848, 1.743], [6.327, 9.744, 0.719], [4.477, 10.198, 5.8], [9.968, 9.42, 3.269], [3.364, 8.079, 1.305], [6.505, 8.148, 3.64], [6.06, 2.509, 0.962], [7.961, 0.931, 6.679], [6.868, 0.982, 3.62], [5.456, 5.936, 10.643], [1.211, 3.289, 2.732], [8.323, 2.798, 8.952], [3.555, 3.513, 8.864], [3.924, 5.761, 3.362], [2.933, 1.034, 0.679], [8.964, 1.557, 1.475], [9.438, 2.712, 4.539]], "N": [[0.807, 2.653, 4.746], [9.556, 2.71, 6.711], [4.941, 4.943, 8.957], [10.727, 5.368, 0.324], [2.367, 7.208, 2.939], [3.35, 6.06, 5.48], [8.737, 4.79, 4.543], [3.292, 8.998, 4.803], [6.536, 2.221, 8.076], [7.081, 0.636, 1.451], [8.106, 3.004, 0.138], [6.523, 10.268, 7.105], [3.319, 0.94, 5.023], [3.867, 9.877, 7.847], [10.475, 9.092, 8.982], [7.324, 6.613, 10.355], [5.927, 6.139, 3.687], [9.08, 0.87, 8.505], [3.205, 3.844, 3.623], [1.815, 7.658, 0.036], [1.046, 0.516, 7.158], [1.9, 10.746, 10.156], [10.768, 8.885, 1.561], [8.936, 0.746, 3.673], [6.874, 2.145, 5.332]], "O": [[8.398, 7.941, 7.875], [0.905, 10.389, 4.245], [2.324, 1.389, 2.665], [5.019, 1.721, 2.596], [3.154, 6.964, 8.279], [0.438, 6.204, 8.472], [8.872, 4.709, 8.756], [8.067, 8.833, 2.737], [5.378, 8.586, 2.033], [1.532, 2.723, 0.739], [10.57, 7.506, 3.998], [0.562, 8.273, 6.57], [4.098, 6.141, 1.338], [3.131, 10.04, 1.897], [2.289, 4.739, 9.854], [7.347, 2.874, 2.734], [1.799, 3.702, 7.5], [10.054, 2.914, 2.506], [9.165, 9.981, 6.25], [7.498, 9.456, 9.885], [8.635, 5.921, 1.971], [5.726, 7.584, 7.954], [0.543, 5.173, 3.092], [7.429, 7.635, 5.453], [4.225, 2.611, 10.724], [4.309, 3.743, 6.677], [0.784, 5.369, 5.691], [9.485, 6.171, 6.601], [4.778, 8.1, 10.353], [6.16, 4.53, 1.153], [3.638, 1.533, 8.349], [5.022, 0.132, 10.545], [9.769, 0.236, 0.314], [10.779, 3.017, 9.147], [6.562, 5.029, 6.532], [6.033, 10.031, 4.403]]}}, "structure_relaxed_by_dft": {"cubic_cell_side_angstrom": 10.753, "positions_angstrom": {"Al": [[2.453, 0.16, 8.396], [7.887, 5.883, 5.808], [10.629, 1.727, 7.88], [10.147, 7.449, 7.772], [7.707, 8.882, 6.555], [9.106, 10.224, 9.558], [6.043, 3.242, 6.551], [0.818, 3.898, 10.428], [4.158, 8.257, 8.662], [10.709, 9.781, 7.183], [7.139, 7.825, 9.038], [0.707, 9.244, 10.568], [1.402, 0.995, 5.338], [3.685, 2.073, 3.611], [1.85, 6.414, 9.433], [2.601, 10.291, 3.596], [10.276, 5.771, 4.518]], "Hf": [[1.931, 7.518, 5.03], [10.539, 4.542, 7.413], [4.741, 5.881, 7.127], [2.423, 4.084, 5.606], [5.437, 0.42, 8.642], [8.678, 5.201, 0.071], [7.352, 4.894, 2.931], [0.436, 6.805, 1.794], [6.479, 9.616, 0.81], [4.484, 10.187, 5.824], [9.902, 9.404, 3.275], [3.297, 8.053, 1.284], [6.431, 8.14, 3.614], [6.055, 2.5, 0.946], [7.932, 0.912, 6.63], [6.845, 0.98, 3.59], [5.423, 5.955, 10.621], [1.221, 3.283, 2.699], [8.29, 2.822, 8.882], [3.566, 3.486, 8.861], [3.908, 5.741, 3.347], [2.975, 0.982, 0.68], [8.955, 1.562, 1.436], [9.403, 2.726, 4.508]], "N": [[0.819, 2.648, 4.717], [9.523, 2.737, 6.682], [4.962, 4.922, 8.941], [10.683, 5.316, 0.357], [2.323, 7.182, 2.95], [3.365, 6.018, 5.456], [8.701, 4.771, 4.527], [3.345, 8.943, 4.812], [6.504, 2.17, 8.048], [7.096, 0.654, 1.433], [8.098, 3.004, 0.114], [6.501, 10.21, 7.059], [3.305, 0.925, 5.001], [3.873, 9.835, 7.847], [10.409, 9.061, 8.932], [7.292, 6.723, 10.409], [5.909, 6.121, 3.651], [9.052, 0.894, 8.436], [3.211, 3.829, 3.606], [1.736, 7.622, 0.04], [1.06, 0.52, 7.138], [1.921, 10.66, 10.138], [10.705, 8.875, 1.577], [8.922, 0.733, 3.682], [6.84, 2.153, 5.297]], "O": [[8.354, 7.865, 7.824], [0.903, 10.326, 4.232], [2.326, 1.385, 2.651], [5.022, 1.717, 2.578], [3.121, 6.915, 8.239], [0.414, 6.192, 8.459], [8.829, 4.75, 8.73], [7.901, 8.907, 2.55], [5.286, 8.566, 2.037], [1.546, 2.682, 0.713], [10.464, 7.486, 3.97], [0.563, 8.246, 6.537], [4.037, 6.102, 1.324], [3.076, 9.981, 1.919], [2.277, 4.717, 9.821], [7.361, 2.867, 2.717], [1.786, 3.65, 7.48], [10.035, 2.9, 2.492], [9.136, 9.931, 6.211], [7.387, 9.526, 9.728], [8.664, 5.96, 1.98], [5.694, 7.559, 7.925], [0.531, 5.152, 3.141], [7.418, 7.607, 5.383], [4.235, 2.62, 10.703], [4.285, 3.724, 6.687], [0.822, 5.36, 5.698], [9.481, 6.156, 6.515], [4.72, 8.046, 10.326], [6.222, 4.542, 1.108], [3.673, 1.497, 8.379], [5.048, 0.112, 10.632], [9.714, 0.205, 0.278], [10.714, 3.027, 9.116], [6.547, 5.002, 6.522], [6.029, 10.009, 4.406]]}}, "run_times": ["melt and quench on the learned potential PET-MAD-S 1.6 (with VASP's single points, to correct its pressure), 6 runs (97 to 102 atoms): 3,727 to 9,077 s each on 4 vCPUs (AMD EPYC, Intel Xeon).", "r²SCAN+rVV10 relaxation in VASP, 6 runs (97 to 102 atoms): 206 to 553 s each on 16 vCPUs (AMD EPYC, Intel Xeon).", "r²SCAN response to a field in VASP, 4 runs (97 to 102 atoms): 1,085 to 1,887 s each on 16 vCPUs (AMD EPYC).", "r²SCAN+rVV10 force constants in VASP, 4 runs (97 to 102 atoms): 573 to 1,313 s each on 16 vCPUs (AMD EPYC, Intel Xeon).", "r²SCAN+rVV10 elastic constants in VASP, 6 runs (97 to 102 atoms): 691 to 1,344 s each on 16 vCPUs (AMD EPYC, Intel Xeon).", "HSE06 levels in VASP, 4 runs (97 to 102 atoms): 192 to 241 s each on 16 vCPUs (AMD EPYC, Intel Xeon).", "r²SCAN optical spectrum in VASP, 4 runs (97 to 102 atoms): 627 to 739 s each on 16 vCPUs (AMD EPYC)."]}